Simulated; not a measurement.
{"material": "amorphous SiO₂/largely crystalline HfO₂ with an oxide layer of 50% Mg and 50% Tm, at 3.6×10¹⁴ cations/cm²", "family": "thinner and thicker dipole layers between amorphous silica and largely crystalline hafnia", "design": {"dopant": "Mg", "codopant": "Tm", "share": 50, "cations": 4}, "added_cations_1e14_per_cm2": {"Mg": 1.81, "Tm": 1.81}, "method": "Learned potentials made this structure. NEP89 quenched the two films, and PET-MAD relaxed them, and then, with every mass set to 25 u, melted the middle of the stack at 5000 K, held it at 3200 K for 4.5 ps, cooled it to 1400 K in 9 ps and then to 100 K, and relaxed it. r²SCAN in our DFT code at 500 eV (PAW, Γ point, dipole correction) then relaxed it for up to 12 steps, towards 0.12 eV/Å. Atoms tagged 0 stayed where the potentials put them, and those tagged 2 moved as one body. The undoped stacks' and crystalline oxides' values were calculated beforehand in our DFT code, with the same PAW files. A threshold shift is the vacuum step of a blank, which is the same stack with a layer of HfO₂, less this stack's. The learned potential is poor for open 4f shells, so it melted Lu in place of Tm, and only the DFT relaxation tells the two apart. There Tm is trivalent, with its 4f electrons held in the core, so their levels are left out of the gap. The blank's layer has as many cations as this one. What HSE06 adds to the blank is taken from a blank with eight. No cell was tested for whether bonds still join the silica to the hafnia.", "check_against_measurements": "At this dose the method failed its check. With La, Al and Y, mean shifts from the blank were 0.165 V off, where predicting no shift gives 0.166, though the three came out in the measured order. From the stack with no layer, which wasn't the check's zero, they were 0.05 V off. The measured values were interpolated or scaled from other doses, and the other elements and quantities are unchecked at this one. Measured with Mg alone, in other stacks: −0.2 V (Ritzenthaler et al., ICICDT 2015) and −0.5 V (Sato et al., VLSI Symposium 2008), both at unknown doses. No measured shift was compared for Tm.", "limits": "There is no silicon channel, gate metal or fixed charge, and the layer was put at the interface by hand. The potentials have no explicit long-range electrostatics. PET-MAD's energies favour large dipoles more than r²SCAN's do, so it probably exaggerates differences between layers. The slab's free faces can set its gap. The melt's height is fixed by an assumed volume for each oxide, which the added thickness mostly repeats.", "note": "This is one small glass. Its step scatters from glass to glass by 0.6 to 1.2 V, depending on the layer, so only the mean of many is a prediction. A state's shares are as our DFT code divides it among the atoms, and another division would give other shares.", "caution": "Some of these results are doubtful; see the notes after them.", "zero_of_the_shifts": "The blank only adds HfO₂ to HfO₂, which should shift nothing, yet its vacuum step lies 0.21 ± 0.05 V from that of the stack with no layer, for an unknown cause. So the zero of these shifts is unsure by about that much, and those from the blank were mostly more negative than the measured ones.", "threshold_shift_of_all_cells_V": {"mean": -0.26, "standard_error": 0.084, "cells": 127, "mean_from_the_stack_with_no_layer": -0.047}, "r2SCAN": {"vacuum_step_hafnia_less_silica_eV": -0.742, "slab_gap_eV": 4.521, "highest_filled_state_shares": {"O": 0.95, "Si": 0.0, "Hf": 0.04, "Tm": 0.0, "Mg": 0.0}, "lowest_empty_state_shares": {"O": 0.53, "Si": 0.11, "Hf": 0.33, "Tm": 0.04, "Mg": 0.01}, "threshold_shift_V": -1.629, "largest_force_left_eV_per_angstrom": 0.454, "dopants": {"Mg": {"effective_coordination_number": 4.4, "oxygen_bond_angstrom": 2.013, "share_of_its_oxygens_on_Si": 0.6, "share_of_its_oxygens_on_Hf": 0.7}, "Tm": {"effective_coordination_number": 4.77, "oxygen_bond_angstrom": 2.169, "share_of_its_oxygens_on_Si": 0.78, "share_of_its_oxygens_on_Hf": 0.22}}, "Si_O_Si_bridges": 40, "oxygens_on_one_Si": 16, "O_O_bonds": 0}, "structure_from_the_learned_potentials": {"cell_angstrom": [10.5, 10.5, 28.0], "elements": "O O Si O Si Si Si O O O O Si O O O O O O O Si O Si O Si O Si Si O O Si O Si O O O O O Si O O Si O Si Si O O Si O O O O Si Si O O O Si O Si O O O O O O O O Si O Si Si O O O O O Hf O O Hf Hf Hf O O Hf O O O O O Hf O O Hf Hf Hf Hf O O O O O Hf O Hf O O O Hf O O O O O O O Hf Hf Hf Hf Hf O Hf Hf O O O O O O Hf O O Hf O O O Hf O O Hf O O O O Tm Mg Tm O O O Mg O", "tags": "101011100100100101101010100100100100001110111010000001001110011101100010112121111111211222211212121111211221211222221111112121111111211112211111111111111", "positions_angstrom": [[0.176, 3.298, 13.248], [4.858, 1.587, 7.678], [5.107, 7.055, 9.557], [4.294, 5.002, 6.756], [3.28, 7.683, 11.855], [9.504, 10.381, 11.216], [0.21, 6.778, 15.422], [9.667, 4.363, 6.161], [8.791, 8.791, 8.304], [0.19, 9.324, 11.494], [9.619, 6.216, 7.824], [8.195, 3.984, 6.782], [9.964, 1.13, 12.095], [8.882, 0.385, 5.21], [7.023, 5.058, 6.425], [7.31, 2.901, 10.784], [2.601, 3.229, 5.945], [3.542, 1.183, 10.037], [7.272, 4.743, 12.733], [2.325, 1.642, 6.046], [3.003, 4.576, 14.315], [7.65, 1.052, 6.055], [3.492, 9.193, 11.282], [9.894, 7.629, 8.56], [5.694, 0.044, 11.008], [5.708, 5.776, 7.013], [1.197, 8.036, 6.285], [7.781, 1.556, 16.154], [0.794, 8.129, 7.882], [0.125, 5.529, 6.73], [6.209, 8.17, 9.992], [8.999, 10.402, 8.31], [2.305, 1.253, 7.649], [1.58, 1.174, 14.003], [0.942, 1.291, 5.303], [7.701, 0.554, 7.607], [5.988, 5.991, 8.601], [3.509, 1.893, 8.556], [5.207, 3.273, 12.417], [9.823, 7.012, 12.604], [0.151, 1.715, 13.446], [0.524, 9.231, 5.432], [6.542, 9.18, 11.242], [4.095, 0.241, 11.283], [8.227, 9.853, 14.394], [8.339, 3.732, 8.378], [7.872, 1.004, 14.554], [3.242, 3.494, 8.565], [4.696, 9.592, 7.122], [5.389, 7.23, 6.352], [7.774, 2.646, 6.002], [4.857, 0.524, 6.42], [4.173, 8.086, 7.029], [9.56, 4.391, 10.705], [3.883, 7.493, 8.523], [3.593, 0.827, 5.437], [8.43, 3.66, 9.96], [0.873, 8.114, 14.73], [0.215, 7.694, 11.496], [1.544, 5.079, 7.39], [6.196, 0.616, 5.522], [7.698, 4.604, 16.284], [9.647, 1.213, 14.63], [10.04, 7.282, 10.087], [0.556, 6.672, 5.664], [8.091, 9.619, 11.388], [4.336, 6.639, 10.986], [10.387, 0.167, 5.79], [2.803, 8.039, 6.169], [2.924, 4.26, 7.16], [6.796, 3.217, 12.389], [10.269, 0.291, 7.4], [4.893, 2.81, 19.622], [8.42, 1.172, 19.969], [6.007, 4.604, 20.967], [2.843, 1.154, 18.233], [1.732, 6.35, 21.944], [4.961, 6.392, 19.455], [1.866, 3.185, 16.337], [1.548, 6.496, 18.344], [6.186, 6.068, 16.602], [3.475, 0.822, 14.709], [9.819, 9.919, 17.004], [8.412, 8.039, 19.983], [9.417, 1.102, 21.721], [7.343, 2.794, 18.285], [0.381, 0.966, 18.675], [6.006, 1.104, 20.974], [8.203, 2.852, 22.068], [3.062, 8.102, 21.905], [6.895, 6.356, 20.348], [4.395, 2.348, 15.821], [9.356, 0.54, 9.735], [1.732, 9.848, 21.947], [4.0, 8.135, 20.045], [6.896, 2.853, 20.349], [1.422, 2.723, 18.218], [8.201, 6.346, 22.064], [7.497, 6.405, 18.26], [0.05, 5.25, 18.364], [6.715, 7.81, 15.86], [0.344, 8.168, 18.577], [9.419, 4.602, 21.709], [2.911, 8.166, 17.985], [6.313, 3.018, 16.362], [3.058, 1.1, 21.895], [10.481, 2.844, 21.005], [5.286, 4.351, 17.544], [6.896, 9.854, 20.352], [8.35, 4.565, 19.975], [2.537, 6.428, 20.11], [8.201, 9.848, 22.074], [10.48, 6.35, 21.008], [10.48, 9.848, 21.017], [6.005, 8.104, 20.975], [0.692, 4.597, 22.781], [4.007, 4.589, 20.003], [3.945, 1.073, 20.031], [6.294, 9.131, 14.459], [8.782, 4.495, 17.978], [3.592, 4.362, 16.239], [5.565, 4.62, 15.107], [9.418, 8.102, 21.717], [8.888, 8.267, 17.948], [3.06, 4.604, 21.893], [4.286, 9.427, 14.974], [2.139, 9.958, 16.099], [2.465, 9.784, 20.05], [4.202, 6.516, 16.176], [6.175, 0.624, 14.574], [2.926, 8.015, 15.526], [4.956, 9.857, 19.488], [0.692, 1.102, 22.79], [8.906, 1.077, 17.94], [9.464, 7.197, 16.339], [3.551, 7.319, 13.425], [9.9, 2.881, 17.588], [1.731, 2.849, 21.942], [0.691, 8.096, 22.789], [7.631, 9.863, 18.382], [1.573, 9.909, 18.057], [2.777, 4.68, 18.222], [1.607, 6.397, 16.285], [2.411, 2.925, 20.07], [1.773, 7.232, 11.491], [9.362, 5.012, 12.796], [1.198, 4.004, 14.69], [4.706, 5.137, 13.237], [10.374, 5.411, 14.687], [7.644, 2.23, 13.401], [3.858, 0.782, 12.776], [10.219, 9.772, 15.077], [6.147, 8.433, 12.618]]}, "structure_after_r2SCAN": {"cell_angstrom": [10.5, 10.5, 28.0], "elements": "O O Si O Si Si Si O O O O Si O O O O O O O Si O Si O Si O Si Si O O Si O Si O O O O O Si O O Si O Si Si O O Si O O O O Si Si O O O Si O Si O O O O O O O O Si O Si Si O O O O O Hf O O Hf Hf Hf O O Hf O O O O O Hf O O Hf Hf Hf Hf O O O O O Hf O Hf O O O Hf O O O O O O O Hf Hf Hf Hf Hf O Hf Hf O O O O O O Hf O O Hf O O O Hf O O Hf O O O O Tm Mg Tm O O O Mg O", "tags": "101011100100100101101010100100100100001110111010000001001110011101100010112121111111211222211212121111211221211222221111112121111111211112211111111111111", "positions_angstrom": [[0.043, 3.612, 12.881], [4.858, 1.587, 7.678], [5.106, 7.08, 9.557], [4.294, 5.002, 6.756], [3.158, 7.834, 11.761], [9.498, 10.433, 11.206], [0.304, 6.878, 15.296], [9.667, 4.363, 6.161], [8.791, 8.791, 8.304], [0.159, 9.367, 11.535], [9.619, 6.216, 7.824], [8.195, 3.984, 6.782], [10.005, 1.225, 12.003], [8.882, 0.385, 5.21], [7.023, 5.058, 6.425], [7.147, 2.977, 10.65], [2.601, 3.229, 5.945], [3.528, 1.252, 10.037], [6.938, 4.991, 12.364], [2.325, 1.642, 6.046], [3.009, 4.955, 14.036], [7.65, 1.052, 6.055], [3.391, 9.256, 11.032], [9.894, 7.629, 8.56], [5.645, 0.049, 10.999], [5.708, 5.776, 7.013], [1.197, 8.036, 6.285], [7.704, 1.913, 15.88], [0.794, 8.129, 7.882], [0.125, 5.529, 6.73], [6.211, 8.157, 10.055], [8.999, 10.402, 8.31], [2.305, 1.253, 7.649], [1.657, 1.909, 13.795], [0.942, 1.291, 5.303], [7.701, 0.554, 7.607], [5.988, 5.991, 8.601], [3.509, 1.893, 8.556], [5.056, 3.295, 12.375], [9.694, 7.113, 12.609], [0.138, 2.066, 13.227], [0.524, 9.231, 5.432], [6.531, 9.219, 11.275], [4.043, 0.258, 11.234], [8.28, 10.198, 14.212], [8.339, 3.732, 8.378], [7.898, 1.342, 14.318], [3.242, 3.494, 8.565], [4.696, 9.592, 7.122], [5.389, 7.23, 6.352], [7.774, 2.646, 6.002], [4.857, 0.524, 6.42], [4.173, 8.086, 7.029], [9.276, 4.69, 10.735], [3.883, 7.493, 8.523], [3.593, 0.827, 5.437], [8.286, 3.832, 9.947], [0.745, 8.328, 14.695], [0.129, 7.735, 11.51], [1.544, 5.079, 7.39], [6.196, 0.616, 5.522], [7.731, 5.036, 15.918], [9.684, 1.583, 14.454], [9.995, 7.329, 10.092], [0.556, 6.672, 5.664], [8.07, 9.696, 11.359], [4.258, 6.722, 10.969], [10.387, 0.167, 5.79], [2.803, 8.039, 6.169], [2.924, 4.26, 7.16], [6.631, 3.385, 12.205], [10.269, 0.291, 7.4], [4.83, 3.259, 19.256], [8.324, 1.626, 19.638], [5.921, 5.064, 20.629], [2.767, 1.518, 17.884], [1.646, 6.81, 21.606], [4.888, 6.867, 19.125], [1.904, 3.609, 16.085], [1.362, 6.912, 18.087], [6.236, 6.485, 16.322], [3.423, 1.195, 14.633], [9.763, 10.276, 16.75], [8.311, 8.501, 19.627], [9.332, 1.562, 21.384], [7.344, 3.286, 17.955], [0.29, 1.452, 18.364], [5.92, 1.563, 20.636], [8.118, 3.311, 21.73], [2.976, 8.562, 21.567], [6.809, 6.816, 20.011], [4.432, 2.76, 15.579], [9.382, 0.547, 9.714], [1.647, 10.307, 21.609], [3.925, 8.594, 19.733], [6.81, 3.313, 20.011], [1.283, 3.279, 17.914], [8.116, 6.806, 21.726], [7.462, 6.774, 17.997], [0.284, 5.224, 18.334], [7.132, 8.304, 15.906], [0.226, 8.577, 18.334], [9.333, 5.062, 21.371], [2.755, 8.593, 17.56], [6.315, 3.468, 16.081], [2.972, 1.56, 21.557], [10.395, 3.304, 20.668], [5.329, 4.852, 17.253], [6.81, 10.314, 20.014], [8.312, 5.017, 19.626], [2.448, 6.916, 19.77], [8.115, 10.308, 21.737], [10.394, 6.809, 20.67], [10.394, 10.308, 20.679], [5.919, 8.564, 20.638], [0.607, 5.057, 22.444], [3.945, 5.039, 19.678], [3.843, 1.54, 19.67], [6.326, 9.486, 14.452], [8.865, 4.97, 17.641], [3.565, 4.873, 15.988], [5.556, 5.07, 14.836], [9.332, 8.562, 21.38], [8.712, 8.664, 17.594], [2.974, 5.064, 21.556], [4.372, 9.837, 15.087], [1.967, 10.43, 15.678], [2.36, 10.204, 19.706], [4.34, 7.037, 15.899], [6.237, 0.939, 14.177], [2.924, 8.418, 15.38], [4.866, 10.305, 19.148], [0.606, 1.562, 22.453], [8.844, 1.517, 17.637], [9.724, 7.059, 16.523], [3.459, 7.735, 13.337], [9.81, 3.289, 17.116], [1.645, 3.309, 21.604], [0.605, 8.556, 22.451], [7.532, 10.316, 18.058], [1.444, 10.375, 17.75], [2.832, 5.148, 17.941], [1.766, 6.588, 16.058], [2.353, 3.336, 19.743], [1.684, 7.254, 11.474], [9.059, 5.156, 12.888], [1.313, 4.124, 14.274], [4.715, 5.354, 12.916], [10.438, 5.525, 14.576], [7.703, 2.676, 13.244], [3.723, 0.707, 12.729], [10.266, 10.106, 14.87], [6.164, 8.55, 12.706]]}, "notes_on_the_results": {"known_limit": "Where our DFT code holds a lanthanide's 4f shell in the core, it uses pslibrary's PAW files with an added f projector. That projector was set by agreement with VASP, so a repeat in VASP isn't wholly independent. "}, "run_times": ["melt and quench of 2 cells with the learned potential PET-MAD, 64 runs (153 atoms): 1,889 to 3,567 s each on 4 vCPUs (AMD EPYC, Intel Xeon).", "r²SCAN relaxation in our DFT code, 128 runs (153 atoms): 100 to 646 s each on 16 vCPUs (AMD EPYC, Intel Xeon).", "HSE06 single point in our DFT code, 4 runs (153 atoms): 414 to 759 s each on 16 vCPUs (AMD EPYC)."]}